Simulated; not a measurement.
{"material": "amorphous Ge₁₉Sb₁₈Te₅₁Se₁₂", "family": "selector and phase-change alloys", "design": {"base": "Te", "second": "Sb", "second_percent": 18, "third": "Se", "third_percent": 12, "fourth": "Ge", "fourth_percent": 19}, "nominal_atomic_percent": {"Ge": 19.0, "Sb": 18.0, "Se": 12.0, "Te": 51.0}, "method": "One cell of this glass, which learned potentials quenched from the melt and DFT then relaxed. One cell's values scatter about the glass's. The melts were cooled under a load, which was chosen to bring six trial glasses near their measured densities. So fast a quench leaves more disorder than a real glass has, and the composition may really crystallise or unmix. VASP then calculated the cells in r²SCAN+rVV10 at one k-point, without spin. A cell counts as relaxed if no force is over 0.15 eV/Å. A learned potential proposes how the ions follow a strain or a field, and directions in which it slides are pinned. That can leave one cell's modulus a fifth too high. The moduli are Voigt's averages, an upper bound. Neighbours are counted within 0.4 Å of the sum of their covalent radii but not across four-membered rings, and their means are over the atoms. The mean bond length averages each kind of bond's median. The formation energy is from the elements' crystals and molecules, whose runs had their own cutoff and k-meshes, with no correction. The electrons' responses are plain r²SCAN's. The spectrum is of independent electrons on a finer mesh, with the empty bands raised by HSE06's shift. Tauc's line is fitted where α is 100,000 to 400,000 per cm. The index is at 1550 nm, from that spectrum alone. The index leaves out the defects' absorption, below the Tauc gap or under 0.25 eV in r²SCAN. A nearly gapless cell's index can be a fifth from the others'.", "check_against_measurements": {"summary": "Against measurements on chalcogenide films and glasses, this method's mean error, and its root-mean-square error in a change, were: density 3% low and 4% (32 cases, and 1 with no value); Young's modulus 14% low and 20% (32 cases); index 7% high and 11% (18 cases); dielectric constant κ 4% high and 24% (8 cases, and 2 with no value); Tauc gap 22% low and 29% (27 cases). Over amorphous materials of all sorts, they were 1% high and 2% for 50 bond lengths, and 1% high and 13% for 53 coordination numbers. Between like materials the Tauc gap did no better than predicting no change. There were too few cases to judge dielectric constant κ. No formation energy or thermal conductivity was compared.", "properties": {"density": {"bar": "met", "least_change_taken_as_resolved": "10%"}, "Young's modulus": {"bar": "missed, with an error in a change of 20%, against a bar of 13% and 44% for predicting no change", "least_change_taken_as_resolved": "22%"}, "refractive index": {"bar": "missed, with an error in a change of 11%, against a bar of 3.5% and 22% for predicting no change", "least_change_taken_as_resolved": "13%"}, "mean bond length": {"bar": "missed, with an error in a change of 2.7% among films, against a bar of 2% and 22% for predicting no change", "least_change_taken_as_resolved": "4%"}, "mean coordination number": {"bar": "missed, with an error in a change of 13% (15% among films), against a bar of 10% and 69% for predicting no change", "least_change_taken_as_resolved": "17%"}}, "failed": {"Tauc gap, between like materials": "an error in a change of 29%, against a bar of 9% and 24% for predicting no change"}}, "atoms_in_the_cell": {"Ge": 19, "Sb": 18, "Se": 12, "Te": 51}, "density_g_per_cm3": 5.452, "youngs_modulus_gpa": 19.26, "mean_coordination": 2.66, "mean_bond_length_angstrom": 2.709, "formation_energy_ev_per_atom": -0.006, "static_dielectric_constant": 31.756, "refractive_index": 4.149, "tauc_gap_ev": 0.751, "bulk_modulus_gpa": 17.927, "shear_modulus_gpa": 7.29, "electronic_dielectric_constant": 14.633, "hse06_gap_between_levels_at_gamma_ev": 0.841, "failures": [], "structure_from_the_learned_potential": {"cubic_cell_side_angstrom": 14.78, "positions_angstrom": {"Ge": [[5.0, 3.991, 10.636], [6.583, 9.607, 0.119], [7.125, 1.737, 5.111], [6.137, 10.471, 11.02], [13.608, 2.993, 9.493], [12.906, 5.85, 0.992], [13.25, 2.027, 2.777], [3.902, 0.364, 5.44], [8.268, 5.686, 9.844], [8.83, 9.933, 3.08], [1.397, 13.07, 6.154], [2.556, 14.294, 14.461], [0.345, 3.431, 0.249], [4.569, 8.013, 6.83], [2.301, 2.783, 9.163], [12.292, 14.195, 10.173], [14.131, 8.021, 0.593], [13.895, 2.094, 7.155], [14.0, 10.376, 11.977]], "Sb": [[9.583, 12.35, 10.748], [14.147, 6.093, 6.577], [9.349, 8.77, 7.84], [11.318, 8.726, 5.656], [4.606, 6.376, 0.324], [11.085, 2.02, 14.059], [6.592, 5.939, 3.632], [5.595, 1.673, 13.231], [6.264, 14.152, 9.241], [4.039, 11.395, 7.977], [9.448, 8.171, 12.357], [1.361, 13.707, 2.035], [9.744, 2.806, 7.612], [2.538, 6.249, 4.317], [2.27, 9.86, 0.986], [0.568, 6.525, 11.867], [10.137, 14.164, 3.762], [0.563, 9.906, 5.26]], "Se": [[2.733, 14.712, 7.426], [5.535, 4.403, 12.9], [14.213, 4.383, 2.463], [2.219, 7.586, 6.526], [6.888, 10.932, 2.079], [9.365, 6.169, 7.82], [10.98, 12.984, 8.62], [4.32, 1.73, 10.409], [1.451, 11.38, 7.968], [5.017, 2.395, 5.982], [7.009, 3.756, 9.344], [14.548, 14.146, 9.589]], "Te": [[7.092, 2.249, 0.936], [1.423, 6.379, 14.65], [4.35, 7.953, 2.834], [13.244, 5.562, 9.261], [8.449, 0.354, 6.93], [8.564, 3.833, 4.766], [14.049, 0.861, 0.501], [8.137, 10.828, 13.135], [2.951, 2.054, 14.08], [5.388, 5.634, 6.204], [0.107, 7.612, 3.566], [4.22, 9.442, 13.668], [10.308, 5.233, 11.443], [3.109, 5.434, 9.693], [10.65, 9.011, 1.393], [6.998, 7.617, 11.034], [8.908, 3.774, 13.386], [11.653, 5.925, 5.298], [8.238, 0.153, 11.039], [10.488, 13.087, 1.203], [10.737, 2.684, 1.977], [8.226, 8.118, 4.816], [11.797, 13.294, 12.497], [1.565, 9.142, 11.492], [10.439, 6.168, 1.757], [13.066, 13.824, 3.985], [4.913, 10.171, 5.497], [3.51, 11.839, 2.493], [11.301, 1.923, 10.165], [5.748, 13.297, 5.284], [7.402, 7.136, 0.421], [13.566, 9.219, 7.369], [10.924, 9.314, 10.189], [2.577, 1.116, 3.307], [0.018, 11.443, 14.472], [6.748, 0.034, 3.123], [5.026, 13.332, 13.972], [0.989, 13.28, 12.625], [9.361, 11.715, 4.955], [13.359, 11.085, 3.418], [13.821, 14.138, 7.053], [12.974, 4.376, 13.578], [4.843, 4.032, 2.028], [12.956, 7.997, 12.83], [11.779, 2.401, 5.701], [4.495, 12.826, 11.226], [0.602, 2.544, 11.308], [8.816, 14.726, 14.486], [0.859, 3.568, 6.0], [7.39, 11.502, 8.77], [4.182, 8.87, 9.261]]}}, "structure_relaxed_by_dft": {"cubic_cell_side_angstrom": 14.976, "positions_angstrom": {"Ge": [[5.124, 4.038, 10.817], [6.616, 9.65, 0.111], [7.128, 1.796, 5.2], [6.228, 10.531, 11.109], [13.791, 2.861, 9.556], [13.044, 6.019, 0.949], [13.484, 2.28, 2.83], [3.938, 0.4, 5.519], [8.437, 5.747, 9.951], [8.944, 10.054, 3.013], [1.429, 13.275, 6.205], [2.664, 14.403, 14.658], [0.462, 3.675, 0.219], [4.592, 8.106, 6.901], [2.399, 2.841, 9.35], [12.466, 14.33, 10.32], [14.163, 8.267, 0.464], [14.051, 1.974, 7.215], [14.257, 10.472, 12.142]], "Sb": [[9.715, 12.54, 10.984], [14.33, 6.101, 6.825], [9.47, 8.846, 7.96], [11.51, 8.848, 5.747], [4.732, 6.326, 0.42], [11.262, 2.13, 14.265], [6.667, 6.135, 3.864], [5.664, 1.72, 13.469], [6.389, 14.302, 9.418], [4.158, 11.544, 8.033], [9.462, 8.292, 12.488], [1.414, 13.87, 2.05], [9.86, 2.816, 7.604], [2.337, 6.453, 4.21], [2.33, 9.888, 1.019], [0.463, 6.601, 12.06], [10.304, 14.286, 3.786], [0.557, 10.182, 5.282]], "Se": [[2.708, 14.951, 7.477], [5.701, 4.441, 13.084], [14.456, 4.607, 2.425], [2.251, 7.686, 6.491], [6.913, 10.976, 2.077], [9.684, 6.25, 7.992], [11.037, 13.157, 8.817], [4.407, 1.786, 10.594], [1.564, 11.501, 7.961], [5.001, 2.48, 6.005], [7.12, 3.815, 9.506], [14.72, 14.085, 9.717]], "Te": [[7.169, 2.388, 1.018], [1.371, 6.751, 14.802], [4.418, 7.986, 2.918], [13.327, 5.429, 9.387], [8.442, 0.369, 7.012], [8.627, 3.872, 4.946], [14.368, 1.07, 0.595], [8.172, 10.858, 13.291], [3.002, 2.0, 14.319], [5.844, 5.9, 6.577], [0.114, 8.015, 3.453], [4.273, 9.531, 13.864], [10.444, 5.273, 11.58], [3.218, 5.494, 9.916], [10.756, 9.087, 1.437], [7.059, 7.675, 11.041], [9.061, 3.818, 13.531], [11.929, 6.054, 5.373], [8.322, 0.14, 11.253], [10.497, 13.239, 1.195], [10.907, 2.925, 2.003], [8.335, 8.315, 4.844], [11.965, 13.511, 12.675], [1.443, 9.166, 11.34], [10.598, 5.999, 1.829], [13.235, 14.018, 4.085], [5.116, 10.276, 5.652], [3.41, 11.892, 2.657], [11.462, 1.846, 10.213], [5.793, 13.535, 5.325], [7.471, 7.19, 0.476], [13.748, 9.442, 7.421], [10.972, 9.468, 10.333], [2.566, 1.101, 3.398], [0.101, 11.44, 14.713], [6.753, 0.132, 3.168], [5.152, 13.485, 14.061], [1.038, 13.38, 12.877], [9.428, 11.838, 4.91], [13.505, 11.32, 3.448], [13.964, 14.19, 7.187], [13.23, 4.508, 13.742], [4.948, 4.039, 2.127], [13.077, 8.101, 12.902], [11.914, 2.298, 5.744], [4.568, 12.907, 11.396], [0.591, 2.454, 11.393], [9.026, 0.155, 14.721], [0.761, 3.633, 6.152], [7.537, 11.668, 8.941], [4.253, 8.987, 9.319]]}}, "run_times": ["melt and quench on a learned NEP in LAMMPS, and an anneal on PET-MAD-S 1.6, 6 runs (100 atoms): 1,103 to 1,440 s each on 4 vCPUs (AMD EPYC).", "r²SCAN+rVV10 relaxation in VASP, 6 runs (100 atoms): 530 to 1,922 s each on 16 vCPUs (AMD EPYC, Intel Xeon).", "r²SCAN response to a field in VASP, 4 runs (100 atoms): 2,557 to 9,068 s each on 16 vCPUs (AMD EPYC, Intel Xeon).", "r²SCAN+rVV10 force constants in VASP, 3 runs (100 atoms): 520 to 879 s each on 16 vCPUs (AMD EPYC, Intel Xeon).", "r²SCAN+rVV10 elastic constants in VASP, 6 runs (100 atoms): 870 to 1,711 s each on 16 vCPUs (AMD EPYC, Intel Xeon).", "HSE06 levels in VASP, 4 runs (100 atoms): 185 to 450 s each on 16 vCPUs (AMD EPYC, Intel Xeon).", "r²SCAN optical spectrum in VASP, 4 runs (100 atoms): 721 to 1,063 s each on 16 vCPUs (AMD EPYC)."]}